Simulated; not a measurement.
{"formula": "Ba2YCoO5", "space_group": "P2_1/c", "property": "refractive index and optical absorption", "method": {"name": "r²SCAN+U by independent particles, moved to HSE06's gap, without excitons, local fields, phonons or spin–orbit coupling", "program": "dft", "known_error": "We have no test on magnets, and in our tests on 54 other crystals with direct gaps over 1.2 eV, it missed the refractive index measured below the gap by 3% on average."}, "notes": ["In a magnet one shift for all transitions is crude, and those within an ion's own shell, which colour many such crystals, are missing.", "The onsets share the error of HSE06's gap. In our tests on 44 magnetic insulators of 3d metals, HSE06 missed the measured gap, mostly an edge of absorption, by 0.7 eV on average, and was usually too wide.", "Coordinates of k are in the reciprocal axes of the conventional cell.", "The remaining notes are on the crystal's structure and ground state.", "In our tests on oxides, the gap in r²SCAN with a U missed measured ones by 0.5 eV on average, and was about as often too wide as too narrow.", "r²SCAN+U can choose the wrong magnetic order, or give one to a crystal that really has none."], "structure": {"cell": {"a": 7.913, "b": 6.103, "c": 14.521, "beta": 121.57}, "sites": [["Ba", "4e", 0.1118, 0.2423, 0.1174], ["Ba", "4e", 0.3696, 0.738, 0.3601], ["Y", "4e", 0.1336, 0.2462, 0.3714], ["Co", "4e", 0.3464, 0.7393, 0.0924], ["O", "4e", 0.0276, 0.5507, 0.7744], ["O", "4e", 0.1638, 0.7411, 0.6343], ["O", "4e", 0.2555, 0.5349, 0.4856], ["O", "4e", 0.2866, 0.0368, 0.5225], ["O", "4e", 0.384, 0.2364, 0.8306]], "relaxed_in": "r²SCAN+U (U = 2.3 eV on Co)", "starting_structure": "a calculated one from the Materials Project"}, "values": {"refractive_index_at_long_wavelengths": 1.96, "electronic_permittivity": 3.82, "refractive_index_at_589_nm": 2.01, "refractive_index_at_589_nm_by_polarisation": {"along b": 1.97, "at 18° from c": 1.99, "at 13° from a": 2.06}, "birefringence_at_long_wavelengths": 0.071, "birefringence_at_589_nm": 0.087, "abbe_number": 23, "onset_of_direct_absorption_at_1_per_μm_eV": 3.51, "onset_above_band_gap_eV": 0.2, "onset_of_direct_absorption_at_10_per_μm_eV": 3.9, "direct_absorption_at_589_nm_per_μm": 0, "efficiency_of_an_ideal_solar_cell_0.5_μm_thick_by_direct_absorption_percent": 1.2}, "ground_state": {"method": "r²SCAN+U", "program": "dft", "energy_above_hull_meV_per_atom": 2, "magnetic_order": "antiferromagnetic"}, "notes_on_the_results": {"notes": ["Every transition is moved up by 1.38 eV, which makes the least direct gap 3.34 eV, as in HSE06. The band gap in HSE06 is 3.31 eV, and without phonons nothing is absorbed between the two.", "The transition across r²SCAN+U's least direct gap, at the zone-boundary point k = (0.5, 0.5, 0), is forbidden or nearly so: its Kane energy 2|p|²/m is under 0.01 eV. No transition at that point up to 3.0 eV higher has a mean Kane energy of 1 eV.", "Some polarisation reaches 1 per μm at 3.37 eV, and at 3.82 eV all of them do, a spread of 0.45 eV. The first polarisation lies along a and the last along b, 90° apart. In between, the strongest absorption falls back to 0.08 per μm, at 3.74 eV.", "Up to 10 eV, the mean ε₂, smoothed, has peaks of 1.9 at 4.6 eV, 2.0 at 5.5 eV and 4.7 at 8.4 eV."]}, "run_times": {"this_property": ["HSE06 single point with band energies (36 atoms, 18 k-points, bands at 4 k-points, spin-polarised): 2.1 min on 32 vCPUs (AMD EPYC).", "r²SCAN+U single point with independent-particle optics, 2 runs (36 atoms, 72 k-points, spin-polarised): 5.1 min (1 k-point for the optics, 134 empty bands) and 85 min (201 empty bands) on 16 vCPUs (AMD EPYC).", "Together these used 25 vCPU-hours."]}}